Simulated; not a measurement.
{"formula": "Ba2Mg3ZnGe4", "space_group": "P-4m2", "property": "electric field gradients and quadrupole couplings", "method": {"name": "r²SCAN", "program": "dft", "known_error": "In our tests on 74 crystals, 83 quadrupole couplings of various elements lay typically 10% from the measured ones, and within 25% four times in five, though small ones can be far off."}, "notes": ["The gradients are for atoms at rest. Vzz is the tensor's principal value of largest size. A coupling is the size of eQVzz/h, for the isotope's tabulated quadrupole moment Q (Stone, IAEA, INDC(NDS)-0833, 2021). A site's number counts its element's sites in the structure's order."], "caution": "Some of these results are doubtful; see the notes after them.", "structure": {"cell": {"a": 4.604, "c": 11.273}, "sites": [["Ba", "2g", 0, 0.5, 0.2457], ["Mg", "1a", 0, 0, 0], ["Mg", "2g", 0, 0.5, 0.6317], ["Zn", "1b", 0.5, 0.5, 0], ["Ge", "1c", 0.5, 0.5, 0.5], ["Ge", "1d", 0, 0, 0.5], ["Ge", "2g", 0, 0.5, 0.8705]], "relaxed_in": "r²SCAN", "starting_structure": "a calculated one from the Alexandria database"}, "values": {"sites": {"Ba": {"Vzz_1e21_V_per_m2": 2.91, "asymmetry": 0.33, "isotope": "137Ba", "quadrupole_coupling_size_MHz": 16.6, "highest_NQR_line_MHz": 8.45}, "Mg1": {"Vzz_1e21_V_per_m2": -0.34, "asymmetry": 0.0, "isotope": "25Mg", "quadrupole_coupling_size_MHz": 1.63, "highest_NQR_line_MHz": 0.49}, "Mg2": {"Vzz_1e21_V_per_m2": -0.9, "asymmetry": 0.03, "isotope": "25Mg", "quadrupole_coupling_size_MHz": 4.32, "highest_NQR_line_MHz": 1.3}, "Zn": {"Vzz_1e21_V_per_m2": -0.02}, "Ge1": {"Vzz_1e21_V_per_m2": -17.6, "asymmetry": 0.0, "isotope": "73Ge", "quadrupole_coupling_size_MHz": 83.2, "highest_NQR_line_MHz": 13.9}, "Ge2": {"Vzz_1e21_V_per_m2": -18.1, "asymmetry": 0.0, "isotope": "73Ge", "quadrupole_coupling_size_MHz": 85.8, "highest_NQR_line_MHz": 14.3}, "Ge3": {"Vzz_1e21_V_per_m2": 6.06, "asymmetry": 0.64, "isotope": "73Ge", "quadrupole_coupling_size_MHz": 28.7, "highest_NQR_line_MHz": 4.63}}}, "ground_state": {"method": "r²SCAN", "program": "dft", "energy_above_hull_meV_per_atom": 51, "magnetic_order": "none"}, "notes_on_the_results": {"notes": ["At Zn, a coarser mesh of k-points changes the gradient by 61%.", "At Ba, Mg1, Mg2, Ge1, Ge2 and Ge3, a coarser mesh of k-points may change the gradient by up to a quarter, or by 0.04 × 10²¹ V/m² where it is small.", "At Zn the asymmetry comes out as 0.00, with Vzz along c, and 67Zn's coupling and highest NQR line as 0.066 and 0.02 MHz. Only Vzz is given as a value, and it shows only that the gradient is near zero, since in a metal so small a one may be mostly the k-mesh's noise."]}, "run_times": {"this_property": ["r²SCAN single point with electric field gradients (10 atoms, 1,620 k-points): 23 s on 16 vCPUs (AMD EPYC).", "r²SCAN single point with electric field gradients (10 atoms, 768 k-points): 44 s on 4 vCPUs (AMD EPYC).", "Together these used 9.1 vCPU-minutes."]}}